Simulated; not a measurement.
{"formula": "Dy3CuSnS7", "space_group": "P6_3", "property": "orbital make-up of the electronic states", "method": {"name": "r²SCAN, with Löwdin's projections of the states", "program": "our DFT code", "known_error": "In our tests on 61 crystals, our DFT code and VASP agreed within 0.05 eV on a centre and 1 point on a share nine times in ten, but another choice of orbitals often changes a share by 10 to 60% of itself, and typically moves a centre by 0.1 eV, or by 0.3 for an early metal's d and 0.7 for a metal's p."}, "notes": ["Our DFT code projects the states on free atoms' orbitals, made orthogonal by Löwdin's method, and our own script averages over energy, so counts and shares are approximate.", "A shell's centre is the mean energy of the middle 80% of its filled states, over all its element's atoms, and its marks are the means around their 10% and 90% points. Its count includes its share of the bonds, so a formally empty shell has one too.", "Energies are from the valence-band top, and states are counted down to −12 eV, or −17 for Dy 5d, Sn 5s, Sn 5p and S 3p. A shell may have gaps between its marks, so its centre is a mean and needn't be a level. Weight in a distant band can pull a mark far out, and the centre too.", "The shares of the highest filled and the lowest empty state are means over any states that are degenerate with them. Those within 0.3 eV can differ, since a flatter band nearby can outweigh that state.", "The rest of the states lies in shells that aren't named, such as most elements' outer s, or in no orbital, as between the atoms. Most metals' empty p shells aren't projected on, so their neighbours' counts and shares take in part of that weight.", "The d shell of Dy is wide enough to take in part of the neighbours' states, so its weight in the filled states can be too high.", "These states are calculated without spin–orbit coupling, which would split Sn 5p.", "The remaining notes are on the crystal's structure and ground state.", "Dy is calculated as trivalent, with its 4f electrons held in the core, so their moment and levels are left out. Its PAW file is pslibrary's, regenerated with an added f projector that was set by agreement with VASP.", "r²SCAN puts Cu's and Ag's filled d levels too high, so such a compound's gap is typically 0.6 to 1.1 eV too narrow, and can close.", "The ground state's values with spin–orbit coupling are our DFT code's without it, plus the changes that VASP finds in r²SCAN, since our DFT code can't add it with our PAW files that hold 4f electrons in the core."], "structure": {"cell": {"a": 9.712, "c": 6.245}, "sites": [["Dy", "6c", 0.1532, 0.3602, 0], ["Cu", "2a", 0, 0, 0.1158], ["Sn", "2b", "1/3", "2/3", 0.4348], ["S", "2b", "1/3", "2/3", 0.8162], ["S", "6c", 0.0825, 0.5607, 0.2544], ["S", "6c", 0.1165, 0.2613, 0.5823]], "relaxed_in": "r²SCAN", "starting_structure": "a calculated one from the Materials Project"}, "values": {"filled_shells": {"Dy 5d": {"electrons_per_atom": 1.8, "centre_eV": null, "lower_mark_eV": null, "upper_mark_eV": -1.0}, "Cu 3d": {"electrons_per_atom": 9.7, "centre_eV": -1.73, "lower_mark_eV": -3.5, "upper_mark_eV": -0.4}, "Sn 5s": {"electrons_per_atom": 1.2, "centre_eV": -8.72, "lower_mark_eV": -13.8, "upper_mark_eV": -5.2}, "Sn 5p": {"electrons_per_atom": 1.9, "centre_eV": null, "lower_mark_eV": null, "upper_mark_eV": -2.2}, "S 3p": {"electrons_per_atom": 4.7, "centre_eV": -2.68, "lower_mark_eV": -4.7, "upper_mark_eV": -0.9}}, "shares_within_0.3_eV_of_the_valence_band_top_percent": {"S 3p": 56, "Cu 3d": 33, "Dy 5d": 8, "the rest": 2}, "shares_within_0.3_eV_of_the_conduction_band_bottom_percent": {"S 3p": 36, "Sn 5s": 29, "Dy 5d": 21, "Sn 5p": 3, "Cu 3d": 1, "the rest": 11}, "shares_of_the_highest_filled_state_percent": {"S 3p": 65, "Cu 3d": 29, "Dy 5d": 4, "the rest": 2}, "shares_of_the_lowest_empty_state_percent": {"S 3p": 31, "Sn 5s": 30, "Dy 5d": 21, "Sn 5p": 4, "the rest": 13}}, "ground_state": {"method": "r²SCAN", "program": "our DFT code", "energy_above_hull_meV_per_atom": 11, "magnetic_order_without_4f_moments": "none"}, "notes_on_the_results": {"notes": ["Part of Dy 5d lies far down, among the s bands, which pull its lower mark down to −12.2 eV, and can pull its centre too, which comes out at −3.80 eV, so neither is given as a value.", "Part of Sn 5p lies far down, among the s bands, which pull its lower mark down to −12.8 eV, and can pull its centre too, which comes out at −6.37 eV, so neither is given as a value."]}, "run_times": {"this_property": ["Our DFT code, r²SCAN single point with density of states (24 atoms, 36 k-points, 441-point k-mesh for the density of states): 45 s on 16 vCPUs (AMD EPYC)."]}}